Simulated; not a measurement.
{"formula": "PdCu6Zn2", "space_group": "Immm", "property": "relaxed structure and formation energy", "method": {"name": "r²SCAN", "program": "dft", "known_error": "On alloys and other crystals with few anions or none in our tests, it missed measured formation enthalpies by 0.05 eV per atom and volumes by 1.5% on average. Its competing phases and elements may have used any of our builds. Put on one zero, their energies agreed within 0.13 meV per atom in nine of ten, but about one magnetic run in fifty ended in another state."}, "notes": ["A learned potential took the relaxation's first steps, and DFT finished it. No distortion of lower symmetry was looked for, except any that an order of spins or orbitals brings, so the crystal may be unstable against one.", "The hull is built from a list of measured and predicted phases of these elements, in the same method. Most of those were relaxed by a learned potential and then loosely by DFT, which in a few left the potential's cell as it was.", "In our tests the cohesive energies of 22 transition metals missed by 0.4 eV per atom on average, and a compound carries its elements' errors in proportion.", "The states at the Fermi level are averaged over about 0.1 eV.", "A label such as Cu1 counts that element's sites, in the structure's order.", "The formation energy is relative to fcc Pd (ferromagnetic in r²SCAN, unlike the real metal; the moments lower that metal by about 10 meV per Pd atom), fcc Cu and hcp Zn.", "Our list of phases has no other structure of this formula, so none was compared."], "values": {"formation_energy_eV_per_atom": -0.089, "energy_above_hull_meV_per_atom": 77, "cohesive_energy_eV_per_atom": 3.47, "band_gap_eV": 0.0, "states_at_fermi_level_per_eV_per_atom": 0.31, "unenhanced_sommerfeld_coefficient_mJ_per_K2_per_mol_of_atoms": 0.73, "density_g_per_cm3": 9.27, "volume_Å3_per_atom": 12.31, "magnetic_order": "none", "dimensions_of_bonding": 3, "is_polar": false, "nearest_neighbours_Å": {"Cu–Cu": 2.51, "Cu–Zn": 2.57, "Pd–Cu": 2.6}, "neighbours": {"Pd": "10 Cu (8 at 2.60 and 2 at 2.62 Å) and 2 Pd at 2.66 Å [cuboctahedron]", "Cu1": "4 Zn at 2.57 Å, 7 Cu (4 at 2.58, 1 at 2.60 and 2 at 2.66 Å) and 1 Pd at 2.62 Å [cuboctahedron]", "Cu2": "7 Cu at 2.51 to 2.67 Å, 3 Zn (2 at 2.57 and 1 at 2.58 Å) and 2 Pd at 2.60 Å [cuboctahedron]", "Zn": "10 Cu (8 at 2.57 and 2 at 2.58 Å) and 2 Zn at 2.66 Å [cuboctahedron]"}, "shortest_distances_of_other_pairs_Å": {"Pd–Zn": 3.55}, "lowest_mixture_of_other_formulas": [{"formula": "Cu3Zn", "space_group": "Pm-3m", "share_of_atoms": 0.444, "formation_energy_eV_per_atom": -0.076, "structure_is_by_analogy": true}, {"formula": "Cu", "share_of_atoms": 0.333}, {"formula": "PdZn", "space_group": "P4/mmm", "share_of_atoms": 0.222, "formation_energy_eV_per_atom": -0.596, "structure_is_from": "the Materials Project"}], "energy_above_that_mixture_meV_per_atom": 77}, "structure": {"cell": {"a": 2.658, "b": 7.827, "c": 10.646}, "sites": [["Pd", "2a", 0, 0, 0], ["Cu", "4g", 0, 0.3341, 0], ["Cu", "8l", 0, 0.3295, 0.3312], ["Zn", "4i", 0, 0, 0.3331]], "relaxed_in": "r²SCAN", "before_relaxation": {"source": "a calculated one from the Alexandria database", "space_group": "Immm", "cell": {"a": 2.759, "b": 7.965, "c": 10.53}, "sites": [["Pd", "2a", 0, 0, 0], ["Cu", "4g", 0, 0.3338, 0], ["Cu", "8l", 0, 0.3296, 0.3313], ["Zn", "4i", 0, 0, 0.3333]]}}, "notes_on_the_results": {"notes": ["No lower state came from starting with parallel or opposed spins."]}, "run_times": {"relaxation_and_ground_state": ["The learned potential PET-MAD, first guess at the structure, which DFT may not use (9 atoms): 16 s on 4 vCPUs (AMD EPYC).", "r²SCAN single point, 7 runs (9 atoms): from 17 s (320 k-points, light settings) to 46 s (900 k-points) on 4 vCPUs (Intel Xeon), summing to 3.0 min.", "r²SCAN single point, 3 runs (18 atoms, spin-polarised, light settings): from 20 s to 21 s (both of those: 160 k-points) on 16 vCPUs (Intel Xeon), summing to 61 s.", "r²SCAN relaxation, 2 runs (9 atoms, 6 steps): 12 s (375 k-points) and 25 s (900 k-points) on 16 vCPUs (Intel Xeon).", "r²SCAN single point with band energies (9 atoms, 375 k-points, bands at 378 k-points): 8 s on 16 vCPUs (Intel Xeon).", "Together these used 41 vCPU-minutes."]}}